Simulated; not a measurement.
{"formula": "Sr4BiAsO", "space_group": "I4mm", "property": "surface energy and band edges", "of": {"face": "(0 0 1)", "terminations": ["Sr, with As at 0.54 Å beneath it as cut", "Sr, with Bi at 0.83 Å beneath it as cut"]}, "method": {"name": "r²SCAN+rVV10 on a slab", "program": "dft"}, "notes": ["The cut breaks 4.2 Sr–As (3.11 Å) and 4.2 Sr–Bi (3.39 Å) bonds per nm², for the two new faces together.", "The slab's two sides differ, so its energy and stress are their means, and any pair of numbers is in the order of the terminations.", "The slab is bare and stoichiometric. A learned potential (PET-OMat) chose its cut.", "The values leave out spin–orbit coupling.", "The remaining notes are on the crystal's structure and ground state.", "Without spin–orbit coupling, the gap in r²SCAN+rVV10 of a compound of Pb, Bi or Po can be far wider than the real one, as it is in PbTe and Bi₂Te₃.", "With spin–orbit coupling a gap in r²SCAN+rVV10 is usually too narrow, so it needn't be nearer the real one than the gap without."], "caution": "Some of these results are doubtful; see the notes after them.", "structure": {"cell": {"a": 4.888, "c": 17.271}, "sites": [["Sr", "2a", 0, 0, 0], ["Sr", "2a", 0, 0, 0.3514], ["Sr", "4b", 0, 0.5, 0.1586], ["Bi", "2a", 0, 0, 0.8036], ["As", "2a", 0, 0, 0.5315], ["O", "2a", 0, 0, 0.143]], "relaxed_in": "r²SCAN+rVV10", "starting_structure": "a calculated one, made by putting other elements into a structure from the Materials Project or the Crystallography Open Database and relaxing it with the learned potential PET-OMat", "slab": {"atoms": 21, "thickness_A": 25.9, "surface_cell": {"a": 4.89, "b": 4.89, "gamma": 90.0}}}, "values": {"mean_surface_energy_J_per_m2": null, "ionisation_energy_eV": null, "electron_affinity_eV": null}, "ground_state": {"method": "r²SCAN+rVV10", "program": "dft", "energy_above_hull_meV_per_atom": 0, "magnetic_order": "none"}, "notes_on_the_results": {"notes": ["Those differ slightly, which adds to the error of any difference between the runs, and can by itself fail a check.", "As cut, the slab has an electric field inside, from a polar cut or from charge that passes between its sides, and it wasn't relaxed. Another termination of this face needn't have one. Such a field tilts a slab's levels, and makes its energy depend on its thickness. So its figures are unreliable, and none is given as a value."], "on_the_method": {"known_error": "None applies, since it gives no value."}}, "run_times": {"this_property": ["The learned potential PET-OMat, first guess at the structure, which DFT may not use (7 atoms): 7 s on 4 vCPUs (AMD EPYC).", "The learned potential PET-OMat, screening and relaxations of candidate slabs, 4 runs (at most 128 atoms): from 39 s (1 face) to 3.3 min (13 faces) on 16 vCPUs, summing to 5.5 min.", "r²SCAN+rVV10 single point (21 atoms, 25 k-points, cell with vacuum): 86 s on 4 vCPUs (AMD EPYC).", "r²SCAN+rVV10 single point (21 atoms, 144 k-points, cell with vacuum): 89 s on 16 vCPUs (AMD EPYC).", "r²SCAN+rVV10 single point, 8 runs: from 8 s (7 atoms, 63 k-points) to 37 s (21 atoms, 8 k-points, cell with vacuum) on 4 vCPUs (AMD EPYC), summing to 2.9 min.", "r²SCAN+rVV10 single point, 14 runs: from 20 s (28 atoms, 9 k-points, cell with vacuum) to 8.0 min (84 atoms, 30 k-points, cell with vacuum) on 16 vCPUs (AMD EPYC), summing to 21 min.", "r²SCAN+rVV10 relaxation in a fixed cell, 4 runs (cell with vacuum): from 23 s (28 atoms, 6 k-points, 5 steps) to 79 s (35 atoms, 15 k-points, 6 steps) on 16 vCPUs (AMD EPYC), summing to 2.8 min.", "r²SCAN+rVV10 single point with band energies, 2 runs (cell with vacuum): 56 s (42 atoms, 9 k-points, bands at 17 k-points) and 2.1 min (35 atoms, 36 k-points, bands at 18 k-points) on 16 vCPUs.", "r²SCAN+rVV10 single point with band energies, 2 runs (7 atoms, bands at 1 k-point): 13 s (75 k-points) and 14 s (64 k-points) on 4 vCPUs (Intel Xeon).", "HSE06 single point, 3 runs: from 13 s (7 atoms, 64 k-points) to 55 s (21 atoms, 8 k-points, cell with vacuum) on 16 vCPUs (AMD EPYC), summing to 1.9 min.", "Together these used 9.8 vCPU-hours.", "These runs were for 5 cuts of its faces together."]}}